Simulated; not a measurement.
{"formula": "AgTaF6", "space_group": "R-3", "property": "Seebeck coefficient against doping and temperature", "of": {"carriers": "holes"}, "method": {"name": "Boltzmann equation at a constant relaxation time, on r²SCAN's bands with spin–orbit coupling", "program": "The DFT code and BoltzTraP2 26.3.1", "known_error": "In our only tests with gaps over 1 eV in r²SCAN, on three oxides and TiCoSb, whose gaps reach 2.2 eV, it fell short of all 14 measured coefficients, typically by a third."}, "notes": ["BoltzTraP2 interpolated the bands from 59 k-points that symmetry leaves distinct, and misses further points near the edges by about 1 meV.", "Each mass is that of one parabolic band with as many holes and the same conductivity or Seebeck coefficient.", "The values without an axis are for grains of all orientations side by side.", "While one sign of carrier conducts, the coefficient depends on how the relaxation time changes with energy, and not on its length. The second set of values has scattering in proportion to the density of states, which in doped crystals missed measurements by more, nearly always falling short, and sometimes had the wrong sign.", "Doping only moves the Fermi level in the static crystal's bands, which is crude at 10²¹ per cm³. Phonon drag and polarons are left out, and whether the crystal can be so doped or so heated isn't calculated.", "The remaining notes are on the crystal's structure and ground state.", "r²SCAN puts Cu's and Ag's filled d levels too high, so such a compound's gap is typically 1 to 2 eV too narrow, and can close.", "With spin–orbit coupling a gap in r²SCAN is usually too narrow, so it needn't be nearer the real one than the gap without."], "caution": "Some of these results are doubtful; see the notes after them.", "structure": {"cell": {"a": 5.273, "c": 16.139}, "sites": [["Ag", "3a", 0, 0, 0], ["Ta", "3b", 0, 0, 0.5], ["F", "18f", 0.0003, 0.2944, 0.5689]], "relaxed_in": "r²SCAN", "starting_structure": "a calculated one from the Alexandria database"}, "values": {"net_doping_per_cm3": [1e+18, 1e+19, 1e+20, 1e+21], "seebeck_coefficient_microvolt_per_K": {"300 K": [849, 651, 452, 254], "600 K": [881, 682, 484, 284], "900 K": [889, 690, 492, 291]}, "seebeck_coefficient_with_scattering_by_density_of_states_microvolt_per_K": {"300 K": [823, 624, 427, 233], "600 K": [877, 679, 481, 282], "900 K": [891, 692, 494, 294]}, "seebeck_coefficient_by_axis_microvolt_per_K": {"a": {"300 K": [847, 649, 450, 252], "600 K": [880, 682, 483, 283], "900 K": [888, 690, 491, 291]}, "c": {"300 K": [852, 653, 455, 256], "600 K": [882, 684, 485, 285], "900 K": [890, 691, 492, 292]}}, "conductivity_over_relaxation_time_1e18_per_ohm_m_s": {"300 K": [0.0029, 0.029, 0.29, 2.8], "600 K": [0.0019, 0.019, 0.19, 1.8], "900 K": [0.0014, 0.014, 0.14, 1.3]}, "conductivity_over_relaxation_time_by_axis_1e18_per_ohm_m_s": {"a": {"300 K": [0.0025, 0.025, 0.25, 2.4], "600 K": [0.0016, 0.016, 0.16, 1.6], "900 K": [0.0012, 0.012, 0.12, 1.2]}, "c": {"300 K": [0.0036, 0.036, 0.36, 3.5], "600 K": [0.0024, 0.024, 0.24, 2.3], "900 K": [0.0017, 0.017, 0.17, 1.7]}}, "fermi_level_below_the_valence_band_top_eV": {"300 K": [-0.2, -0.14, -0.08, -0.02], "600 K": [-0.46, -0.34, -0.22, -0.09], "900 K": [-0.71, -0.54, -0.36, -0.18]}, "conductivity_mass_in_electron_masses": {"300 K": [9.7, 9.7, 9.8, 10], "600 K": [15, 15, 15, 15], "900 K": [20, 20, 21, 21]}, "seebeck_mass_in_electron_masses": {"300 K": [16, 16, 16, 15], "600 K": [10, 10, 10, 9.6], "900 K": [7.1, 7.1, 7.1, 6.8]}, "highest_power_factor_over_relaxation_time_1e10_W_per_m_K2_s": {"300 K": 18, "600 K": 15, "900 K": 11}, "doping_at_that_power_factor_per_cm3": {"300 K": 1e+21, "600 K": 1e+21, "900 K": 1e+21}, "seebeck_coefficient_at_that_power_factor_microvolt_per_K": {"300 K": 254, "600 K": 284, "900 K": 291}, "gap_of_these_bands_eV": 3.7}, "ground_state": {"method": "r²SCAN", "program": "dft", "energy_above_hull_meV_per_atom": 6, "magnetic_order": "none"}, "notes_on_the_results": {"notes": ["The holes are so heavy that they may hop rather than move in bands, which the calculation assumes.", "The bands have a gap of 3.70 eV, against a gap of 3.87 eV without spin–orbit coupling.", "Within 0.3 eV of their top, the valence bands have maxima at the zone-boundary point k = (0, 0, 1.5) (one valley), at the zone-boundary point k = (0.5, 0, 0.5) (one valley), at the zone-boundary point k = (0.5, 0, 0.5) (3 valleys, 0.04 eV lower) and at the zone-boundary point k = (0, 0, 1.5) (one valley, 0.05 eV lower). Here k is in the reciprocal axes of the conventional cell. Valleys with a barrier of under 15 meV between them count as one.", "The highest power factor is sought among the dopings of 10¹⁷ to 10²¹ per cm³ that give the coefficient the carriers' own sign, and leave the Fermi level within 0.5 eV of the gap. At 300, 600 and 900 K it is still rising at one of those limits.", "The remaining notes are on the crystal's structure and ground state.", "The crystal lies 6 meV per atom above another structure of this formula, a measured one (COD 1509333) in space group P4_2/mcm."]}, "run_times": {"this_property": ["r²SCAN+SOC single point with band energies, 2 runs (8 atoms, 81 k-points): 9 s (bands at 56 k-points) and 13 s (bands at 43 k-points) on 16 vCPUs (Intel Xeon).", "BoltzTraP2, band interpolation and Boltzmann transport (8 atoms, 9 bands, 59 irreducible k-points): 6 s on 4 vCPUs (AMD EPYC).", "BoltzTraP2, band interpolation and search for valleys (8 atoms, 9 bands, 59 irreducible k-points): 3 s on 4 vCPUs (AMD EPYC).", "Together these used 6.5 vCPU-minutes."]}}